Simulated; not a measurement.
{"film": "Mo", "face": "Mo(110)", "precursor": "MoH2Cp2", "co_reactants": ["CH3CH2OH"], "abbreviations": {"CpH": "cyclopentadiene, C5H6", "Cp": "cyclopentadienyl, C5H5"}, "about": "A calculated cycle of thermal atomic layer deposition (ALD), in growth on one face of the film itself, so it says nothing of nucleation on another material. Its values are calculated, and use a measurement only where they say so. The precursor and the process may never have been tried, and volatility wasn't calculated. * marks an adsorbed species, (g) a gas and (s) a solid. Formulas show which atoms are joined, and no multiple bonds.", "caveat": "In rev-vdW-DF2's tests of this slab with Cl, CO and an adatom, a finer k-mesh than the energies' moved an energy of adsorption by up to 0.03 eV (1.5%), a wider cell (where the site was the same) by 0.02 eV (0.8%), and more held layers by 0.02 eV (0.9%), where the percentages are of those energies' mean size. ", "series": ["Thermal ALD on Mo(110) with CH3CH2OH, in which the metal's precursor changes", "Thermal ALD on Mo(110) from MoH2Cp2, in which the co-reactant changes", "Thermal ALD from MoH2Cp2 and CH3CH2OH, in which the film or its face changes"], "conditions": "MoH2Cp2 at 10 Pa for 2 s, then CH3CH2OH at 100 Pa for 10 s, each followed by 5 s in vacuum.", "method": {"slab": "The slab was cut from the crystal at rev-vdW-DF2's lattice (a = 3.149 Å), and is 6.7 Å thick, with its lowest 50% of atoms held.", "dft": "Plane-wave PAW DFT in our DFT code. Each adsorbed fragment and each step was calculated alone on a slab about 11 to 14 Å wide. Learned potentials proposed poses and paths, and rev-vdW-DF2 gave the structures and the adsorbates' harmonic vibrations. r²SCAN+rVV10, optB88-vdW and RPBE are single points on those. optB88-vdW is close kin to rev-vdW-DF2, so their agreement shows little. RPBE has no dispersion, and can leave a molecule unbound on those structures, which acts as a false barrier to its landing, so its kinetics means little for bulky precursors.", "network": "The steps were listed by rule: the loss of each ligand, the scissions of small fragments, chosen transfers of H and of ligands, and the ways to volatile products. A step outside that list may be faster. A metal complex or silane that any of our cycles doses is taken only in the pose in which it lands, even where a step makes it on the face. Some have a form that is lower by 0.2 to about 2 eV, so such a step can be far too slow. A larger ligand breaks down only by the one or two routes that a rough search with the learned potential PET-MAD found easiest, and takes H in one order. That choice matters: for one Ru precursor, adding other cycles' carbon fragments cut the growth 7 to 600 times, and the precursor's own deposition thousands of times.", "rates": "Harmonic transition-state theory, on the adsorbates' own modes less a saddle's lowest, with those under 50 cm⁻¹ raised to that, and ideal gases with their full entropy. There's no tunnelling, and equivalent paths count once. Diffusion and a molecule's landing in its adsorbed state are assumed to have no barrier. An atom joins or leaves a solid, with no barrier, as a bare adatom. On a flat face a lone one usually lies well above the solid, so the last ligand may leave more easily at a real step or island. A metal atom can also do so with one of the face's O, as at a kink, and in a further run with one halogen. Either can give etching, which may or may not be real. Where DFT's layers of a compound film's own elements, or of Al or Zn, gather into islands, atoms also pass straight between those and the solids, which can speed etching as well as growth, though a step's values are a lone adatom's. Other atoms first have to leave theirs.", "simulation": "Our own mean-field rate equations, with 15 sites a nm² and nothing fitted to measurements, ran from the clean face for up to 100 cycles. Residues can go on building up for thousands, so even a growth that isn't marked as still changing may later fall, or stop. By-products never return, one with a metal, Si or B but no C or H leaves no faster than its vapour pressure in that functional allows (where it isn't also a reactant, and the calculated solids and 100 Pa of O2 can make it up; RPBE's is often many powers of ten above the others', and can give false etching), and the face keeps its structure. In a cycle, residues stay on top and block the face, and a solid that their chemical potentials favour is only noted. The precursor was also run by itself, on the steps that all its cycles on this face share, and once more with its metal's carbides, nitrides, oxides and phosphides free to grow and one atomic layer of the film within reach. Any carbon of its own can also become graphite, with no barrier, in a third such run, and in no other. In those three its own O, and its N except on a nitride, are crowded as its other fragments are. No other solid has a surface of its own, so the model can miss the growth of an oxide that ends a real window. The cycles ended sooner only where they repeated exactly, or were very slow to integrate. Any others are marked as still changing if their deposit varied by over 5% plus 0.005 atoms a nm² in the last 30, unless they swing. A swing's mean can depend on the time steps. Bare foreign adatoms that are under 1e-20 a site name no solid, unless the face also holds islands of them, or bare carbon chains.", "crowding": "A fragment's binding weakens as in DFT's layers of it, or of one with the same two or more atoms other than H, and steeply beyond the densest, which a small cell can make too sharp for a large ligand. Any other, and NH3, is raised by the layer's spreading pressure times its van der Waals footprint, and if it's volatile by at most its binding. Any attraction in DFT's layers is left out, unless single atoms gather into islands. A gas with a calculated vapour pressure counts as volatile above 1e-4 Pa, a sharp switch that can itself start or stop the growth. Only this cycle's own layers lend their curves, so another cycle on this face may crowd the same fragment differently. A molecule that may lie on top of the layer takes almost no room, so one that evaporates slowly can pile up past a layer. A metal complex's saddle is raised as its reactants are, and any other by the mean of its two sides. There are no hydrogen bonds between unlike species, so NH3 and H2O are hindered too much. In 5678 of our rev-vdW-DF2 calculations of a fragment or a saddle in a layer of another, made after this rule was chosen, the mean rise was 0.52 eV, and 0.80 eV by this rule, whose mean error was 0.50 eV (77% of the rises' mean size). 40% of those layers were of O, CO, Cl or F, and 75% on pure metals. A full layer can jam, since a step's products need their whole size in it, which can give a false lack of growth. Growth can be very sensitive to those sizes: making one residue 7% smaller cut one cycle's a hundredfold, and giving fragments that differ only in H their own sizes, in place of one, moved some onsets by over 200 K, in several functionals alike. The model also assumes that H crowds only H, that bare metal atoms crowd only each other, that a co-reactant's own O, N, halogen, Si, B, Al or Zn species crowd only each other (but for O beside a halide or oxide precursor), and that all the rest crowd each other. In DFT's layers those groups do crowd each other. The assumption stands in for a real layer's defects and for reactions on top of it, so the groups' amounts can add up to more than a real face holds. One further run has a single group. Where a layer was calculated in two cells, and its lone fragment binds more strongly in the wider one than in the narrower, that gain is left out, as is any smaller repulsion."}, "checks_against_measurements": ["This model missed our pass mark against published processes (70% of each outcome right, and temperatures within 50 K, better than guessing their median and 75% in order). So did an earlier version, whose cases guided its changes. It ran at its own doses, on flat faces, and is fitted to no case, but wasn't built blind to any. Growth counted, self-limited or not, at any temperature that the paper tried, unless one foreign solid stayed favoured. The figures are rev-vdW-DF2's. Its new cases are too few for a pass. Of 6 processes that grew the metal, it grew it in 3, but all of those are just old cases with one more dose. In 6 that grew an oxide or a nitride, it grew no metal, but nothing else either. For 7 precursors, its temperatures of decomposition were a mean 219 K from the published ones (42% of the absolute temperature; +162 K with its sign), or 120 K (23%; +40 K) if their carbon can become graphite, against 85 K for guessing their median. Many of the published ones are only upper bounds, and one is disputed. On the old cases, which are no test of the changes, it grew the metal in 19 of the 24 that did (RPBE in 4, and rev-vdW-DF2 in 2 if every adsorbate crowds every other), and wrongly in 3 of the 11 that didn't. It was off by 78 K (16%; +58 K) in 18 lowest reported temperatures of growth, against 47 K for guessing, and by 267 K (50%; +255 K) in 8 of decomposition, or 126 K (24%; +37 K) with graphite, against 86 K. Temperatures outside 50 to 650 °C count as those ends, and without graphite 9 of the 15 precursors didn't decompose below 650 °C. Most of the processes that grew the metal burn the ligands of Ru, Rh or Ir, and none confirms the model's growth from a chloride, or of a silicide or an aluminide.", "Against the tabulated enthalpies of 26 whole reactions of 12 precursors (halides, carbonyls and RuO₄), for each molecule of precursor, the mean absolute error was 1.57 eV (47% of the mean size) in rev-vdW-DF2, 1.59 (47%) in r²SCAN+rVV10, 1.94 (57%) in optB88-vdW and 1.76 (52%) in RPBE. Every one was too far uphill in every method, so the methods' spread doesn't show this error. VASP repeated three of them in all but RPBE, and was a further 0.05 to 0.36 eV uphill (2% to 13% of the error). In rev-vdW-DF2, 93 differences between them of over 0.3 eV (5.1 on average) were 15% off, and 95% had the right sign. So rev-vdW-DF2 missed our pass mark (0.5 eV and 15%). For 3 that burn two precursors' ligands, the mean absolute error was 5.53 eV (8.9% of the mean size) in rev-vdW-DF2, 4.46 (7.1%) in r²SCAN+rVV10, 5.67 (9.1%) in optB88-vdW and 4.88 (7.8%) in RPBE. So rev-vdW-DF2 missed our pass mark (the same).", "Against 15 barriers of small molecules on Ru, Rh, Ir and NiAl, derived from measurements (three are those of functionals that match molecular beams, one of them RPBE), the mean absolute error was 0.41 eV (46% of the mean size) in rev-vdW-DF2, 0.50 (55%) in r²SCAN+rVV10, 0.35 (39%) in optB88-vdW and 0.16 (18%) in RPBE. On average rev-vdW-DF2 put the 7 from the gas 0.56 eV (77%) too low, the 5 splittings on the surface 0.29 eV (31%) too low and the 3 recombinations 0.28 eV (22%) too high. In rev-vdW-DF2, 29 differences between them of over 0.2 eV (0.87 on average) were 58% off, and 86% had the right sign. So rev-vdW-DF2 missed our pass mark (0.2 eV and 25%, with differences under 50% off and 85% right in sign). RPBE met it. Trends between faces are barely tested. No measured case had a halogen, a precursor or a large ligand, or was on Mo or a silicide.", "Against 9 binding energies of H, O and small molecules on Ru, Rh and Ir, derived from measurements, the mean absolute error was 0.33 eV (29% of the mean size) in rev-vdW-DF2, 0.49 (43%) in r²SCAN+rVV10, 0.33 (29%) in optB88-vdW and 0.29 (25%) in RPBE. In rev-vdW-DF2, all of them were too strong. RPBE's error is mostly that of NH₃ and two alkanes, which it binds too weakly or not at all. In rev-vdW-DF2, 7 differences between them of over 0.2 eV (0.61 on average) were 25% off, and 100% had the right sign. So rev-vdW-DF2 missed our pass mark (0.2 eV and 25%, with differences under 50% off and 85% right in sign). Trends between faces are barely tested. No measured case had a halogen, a precursor or a large ligand, or was on Mo or a compound."], "this_network": {"fragments": 79, "steps": {"with a saddle": 113, "with no saddle on their lowest proposed path": 1, "with an estimated top": 5}, "layers": 12}, "how_steps_are_given": "Each functional's list is the reaction energy and the barrier (electronic, in eV), and log10 of the rate constant per second at 200, 300 and 400 °C. All are for the bare face, and count from reactants that lie apart, so crowding changes them. A rate is the constant times each reactant's coverage, and a landing's is for one site at its dose's pressure. The bonds and the prefactor are rev-vdW-DF2's, and the prefactor goes with the electronic barrier at 300 °C. The lists of fastest steps rank only scissions, chosen transfers and desorption, and not additions or most other reverse steps, which may be faster.", "cycle": {"simulation": "rev-vdW-DF2's at 400 °C", "outcome": "no growth of Mo, with solid C favoured", "route": "A closed route for one unit of film, which doesn't run at any useful rate. It's pieced together from the commonest steps in any of that simulation's cycles, with a preference for taking up a co-reactant and for ordinary by-products.", "net": {"reaction": "MoH2Cp2(g) + 4 CH3CH2OH(g) → Mo(s) + 4 CH3CHO(g) + 5 C2H4(g)", "electronic energy, and free energy at 200, 300 and 400 °C with each gas at 1 bar, in eV": {"rev-vdW-DF2": [3.51, -0.33, -1.05, -1.75], "r²SCAN+rVV10": [4.02, 0.18, -0.53, -1.24], "optB88-vdW": [3.16, -0.69, -1.4, -2.1], "RPBE": [2.1, -1.74, -2.45, -3.16]}, "agreement": "The functionals agree on the sign at 300 °C, where they differ by up to 1.92 eV, or 141% of its mean size.", "by_other_methods": {"about": "Enthalpy at 298 K, partly from measurement. The gases and the solid's free atoms are in each method, in Gaussians, with rev-vdW-DF2's vibrations. The atoms condense by their elements' measured enthalpies of sublimation (CRC Handbook, 2000), and a compound forms from its elements in rev-vdW-DF2. It has no spin–orbit coupling, whose lowering of a heavy atom would put deposition further downhill. No rate or simulation uses it. Against the tabulated enthalpies of 12 reductions of gaseous halides and oxides by H₂, the mean absolute error was 0.46 eV (20% of the mean size) in ωB97M-V, 0.55 (23%) in ωB97M(2) and 0.35 (15%) in CCSD(T). So ωB97M-V missed our pass mark (0.5 eV and 15%). On the 26 reactions by which the slabs' methods were checked, the mean absolute error was 0.72 eV (21% of the mean size) in ωB97M-V, 0.85 (25%) in ωB97M(2) and 0.32 (9.4%) in CCSD(T). On the 3 that burn ligands, the mean absolute error was 1.68 eV (2.7% of the mean size) in ωB97M-V, 1.68 (2.7%) in ωB97M(2) and 0.32 (2.1%) in CCSD(T) (on the 1 that gave a value). No scored case had Rh or Ir.", "enthalpy_at_25_°C_eV": {"CCSD(T)": 2.76, "ωB97M-V": 2.51, "ωB97M(2)": 3.18}}}, "doses": [{"dose": "MoH2Cp2", "sum": "MoH2Cp2(g) + 4 CCHCHCC* → Mo(s) + 5 C2H4(g) + 10 C2*", "steps": [{"step": "MoH2Cp2(g) → MoH2Cp2*", "rev-vdW-DF2": [-4.62, 0.0, 3.7, 3.7, 3.7], "r²SCAN+rVV10": [-5.03, 0.0, 3.7, 3.7, 3.7], "optB88-vdW": [-4.42, 0.0, 3.7, 3.7, 3.7], "RPBE": [-2.34, 0.0, 3.7, 3.7, 3.7]}, {"step": "MoH2Cp2* → MoHCp2* + H*, with no saddle by assumption", "note": "Many starts of MoH2Cp2* fell apart as they relaxed on the learned potential PET-MAD, so the simulation lets it split and rejoin with no saddle, beside any path that has one. DFT didn't test that.", "reaction_energy_eV": {"rev-vdW-DF2": -0.2, "r²SCAN+rVV10": -0.22, "optB88-vdW": -0.19, "RPBE": -0.21}}, {"step": "MoHCp2* → MoCp2* + H*", "rev-vdW-DF2": [-0.12, 0.1, 12.2, 12.3, 12.4], "r²SCAN+rVV10": [-0.17, 0.11, 12.1, 12.2, 12.3], "optB88-vdW": [-0.11, 0.11, 12.1, 12.2, 12.4], "RPBE": [-0.11, 0.12, 11.9, 12.1, 12.2], "bonds_at_the_saddle": "Mo–H 2.58 Å", "log10_prefactor": 13.2}, {"step": "MoCp2* → Mo(Cp)* + (Cp)*", "rev-vdW-DF2": [-0.1, 0.43, 8.1, 9.0, 9.7], "r²SCAN+rVV10": [-0.09, 0.48, 7.5, 8.6, 9.3], "optB88-vdW": [-0.06, 0.29, 9.6, 10.3, 10.8], "RPBE": [0.15, 0.16, 11.0, 11.4, 11.8], "bonds_at_the_saddle": "Mo–C 3.42 Å", "log10_prefactor": 12.8}, {"step": "Mo(Cp)* → Mo* + (Cp)*", "rev-vdW-DF2": [-0.03, 0.15, 11.0, 11.3, 11.5], "r²SCAN+rVV10": [-0.05, 0.18, 10.7, 11.1, 11.3], "optB88-vdW": [-0.07, 0.11, 11.4, 11.7, 11.9], "RPBE": [-0.12, 0.11, 11.4, 11.6, 11.8], "bonds_at_the_saddle": "Mo–C 3.27 Å", "log10_prefactor": 12.6}, {"step": "(Cp)* → CHCHCHCHCH*", "times": "2", "rev-vdW-DF2": [-0.53, 0.63, 6.7, 7.8, 8.6], "r²SCAN+rVV10": [-0.61, 0.65, 6.6, 7.7, 8.5], "optB88-vdW": [-0.52, 0.66, 6.4, 7.6, 8.4], "RPBE": [-0.46, 0.69, 6.2, 7.4, 8.2], "bonds_at_the_saddle": "C–C 2.00 Å", "log10_prefactor": 13.4}, {"step": "CHCHCHCHCH* → CHCHCCHCH* + H*", "times": "2", "rev-vdW-DF2": [-0.44, 0.43, 10.5, 11.0, 11.4], "r²SCAN+rVV10": [-0.53, 0.4, 10.7, 11.2, 11.6], "optB88-vdW": [-0.42, 0.48, 9.9, 10.5, 11.0], "RPBE": [-0.38, 0.49, 9.8, 10.5, 10.9], "bonds_at_the_saddle": "C–H 1.54 Å", "log10_prefactor": 14.8}, {"step": "CHCHCCHCH* → CHCHCCH* + CH*", "times": "2", "rev-vdW-DF2": [-0.7, 0.56, 7.8, 8.7, 9.4], "r²SCAN+rVV10": [-0.83, 0.51, 8.3, 9.2, 9.8], "optB88-vdW": [-0.64, 0.67, 6.5, 7.7, 8.6], "RPBE": [-0.72, 0.61, 7.2, 8.2, 9.0], "bonds_at_the_saddle": "C–C 1.90 Å", "log10_prefactor": 13.6}, {"step": "CCHCHCC* → CHCC* + CHC*", "times": "4", "rev-vdW-DF2": [-0.28, 1.07, 2.7, 4.6, 5.9], "r²SCAN+rVV10": [-0.41, 1.03, 3.1, 4.9, 6.1], "optB88-vdW": [-0.2, 1.16, 1.7, 3.7, 5.1], "RPBE": [-0.21, 1.17, 1.6, 3.6, 5.1], "bonds_at_the_saddle": "C–C 1.90 Å", "log10_prefactor": 13.9}, {"step": "CHCHCCH* → C2H2* + CHC*", "times": "2", "rev-vdW-DF2": [-0.95, 0.41, 8.9, 9.6, 10.1], "r²SCAN+rVV10": [-1.09, 0.4, 9.0, 9.7, 10.2], "optB88-vdW": [-0.95, 0.46, 8.4, 9.2, 9.8], "RPBE": [-0.97, 0.46, 8.4, 9.2, 9.8], "bonds_at_the_saddle": "C–C 1.85 Å", "log10_prefactor": 13.2}, {"step": "CHCC* → C2* + CH*", "times": "4", "rev-vdW-DF2": [-0.85, 0.48, 8.3, 9.1, 9.8], "r²SCAN+rVV10": [-0.97, 0.49, 8.2, 9.1, 9.7], "optB88-vdW": [-0.89, 0.47, 8.4, 9.2, 9.8], "RPBE": [-0.89, 0.48, 8.3, 9.2, 9.8], "bonds_at_the_saddle": "C–C 1.95 Å", "log10_prefactor": 13.4}, {"step": "CHC* → C2* + H*", "times": "6", "rev-vdW-DF2": [-0.15, 1.0, 3.8, 5.5, 6.6], "r²SCAN+rVV10": [-0.21, 1.02, 3.6, 5.3, 6.5], "optB88-vdW": [-0.14, 1.05, 3.3, 5.1, 6.3], "RPBE": [-0.1, 1.05, 3.3, 5.0, 6.3], "bonds_at_the_saddle": "C–H 1.39 Å", "log10_prefactor": 14.3}, {"step": "2 CH* → C2H2*", "times": "3", "rev-vdW-DF2": [0.02, 1.09, 0.9, 3.0, 4.4], "r²SCAN+rVV10": [0.13, 1.2, -0.2, 2.1, 3.7], "optB88-vdW": [0.04, 1.1, 0.8, 2.9, 4.4], "RPBE": [0.05, 1.12, 0.7, 2.8, 4.3], "bonds_at_the_saddle": "C–C 2.02 Å", "log10_prefactor": 12.6}, {"step": "C2H2* + H* → CH2CH*", "times": "5", "rev-vdW-DF2": [1.13, 1.17, -0.2, 2.1, 3.7], "r²SCAN+rVV10": [1.24, 1.27, -1.2, 1.3, 3.0], "optB88-vdW": [1.1, 1.16, -0.1, 2.2, 3.8], "RPBE": [1.1, 1.15, 0.1, 2.3, 3.9], "bonds_at_the_saddle": "C–H 1.18 Å", "log10_prefactor": 12.4}, {"step": "CH2CH* + H* → C2H4*", "times": "5", "rev-vdW-DF2": [0.47, 0.91, 3.4, 5.1, 6.3], "r²SCAN+rVV10": [0.52, 0.99, 2.6, 4.4, 5.8], "optB88-vdW": [0.44, 0.92, 3.3, 5.1, 6.3], "RPBE": [0.41, 0.89, 3.6, 5.3, 6.5], "bonds_at_the_saddle": "C–H 1.61 Å", "log10_prefactor": 13.1}, {"step": "C2H4* → C2H4(g)", "times": "5", "rev-vdW-DF2": [1.79, 1.79, -2.3, 1.1, 3.4], "r²SCAN+rVV10": [2.04, 2.04, -4.9, -1.0, 1.6], "optB88-vdW": [1.66, 1.66, -0.9, 2.2, 4.4], "RPBE": [0.95, 0.95, 6.7, 8.5, 9.7], "log10_prefactor": 16.9}, {"step": "Mo* → Mo(s)", "reaction_energy_eV": {"rev-vdW-DF2": -1.12, "r²SCAN+rVV10": -1.18, "optB88-vdW": -1.03, "RPBE": -0.99}}]}, {"dose": "CH3CH2OH", "sum": "4 CH3CH2OH(g) + 10 C2* → 4 CCHCHCC* + 4 CH3CHO(g)", "steps": [{"step": "CH3CH2OH(g) → CH3CH2OH*", "times": "4", "rev-vdW-DF2": [-0.92, 0.0, 5.1, 5.0, 5.0], "r²SCAN+rVV10": [-1.08, 0.0, 5.1, 5.0, 5.0], "optB88-vdW": [-0.96, 0.0, 5.1, 5.0, 5.0], "RPBE": [-0.14, 0.0, 2.3, 2.2, 2.2]}, {"step": "CH3CH2OH* → CH3CH2O* + H*", "times": "4", "rev-vdW-DF2": [-1.61, 0.24, 12.0, 12.2, 12.3], "r²SCAN+rVV10": [-1.72, 0.26, 11.8, 12.0, 12.2], "optB88-vdW": [-1.63, 0.26, 11.7, 12.0, 12.1], "RPBE": [-1.41, 0.29, 11.5, 11.7, 11.9], "bonds_at_the_saddle": "O–H 1.19 Å", "log10_prefactor": 14.3}, {"step": "CH3CH2O* → CH3CHO* + H*", "times": "4", "rev-vdW-DF2": [-0.13, 0.8, 5.9, 7.1, 8.0], "r²SCAN+rVV10": [-0.21, 0.82, 5.8, 7.0, 7.9], "optB88-vdW": [-0.01, 0.89, 4.9, 6.3, 7.3], "RPBE": [0.03, 0.93, 4.6, 6.0, 7.0], "bonds_at_the_saddle": "C–H 1.56 Å", "log10_prefactor": 14.2}, {"step": "CH3CHO* → CH3CHO(g)", "times": "4", "rev-vdW-DF2": [2.13, 2.13, -4.5, -0.7, 2.0], "r²SCAN+rVV10": [2.4, 2.4, -7.4, -3.1, 0.0], "optB88-vdW": [2.1, 2.1, -4.2, -0.4, 2.3], "RPBE": [1.13, 1.13, 6.1, 8.1, 9.5], "log10_prefactor": 18.1}, {"step": "C2* + H* → CHC*", "times": "4", "rev-vdW-DF2": [0.15, 1.15, 1.3, 3.4, 4.9], "r²SCAN+rVV10": [0.21, 1.24, 0.4, 2.6, 4.2], "optB88-vdW": [0.14, 1.19, 0.9, 3.0, 4.6], "RPBE": [0.1, 1.15, 1.3, 3.4, 4.9], "bonds_at_the_saddle": "C–H 1.39 Å", "log10_prefactor": 13.5}, {"step": "C2* → 2 C*", "times": "2", "rev-vdW-DF2": [0.13, 1.78, -5.2, -2.0, 0.3], "r²SCAN+rVV10": [0.1, 1.82, -5.6, -2.3, 0.1], "optB88-vdW": [0.21, 1.78, -5.1, -1.9, 0.4], "RPBE": [0.35, 1.74, -4.7, -1.5, 0.7], "bonds_at_the_saddle": "C–C 2.06 Å", "log10_prefactor": 13.7}, {"step": "C* + H* → CH*", "times": "4", "rev-vdW-DF2": [0.01, 1.12, 1.5, 3.6, 5.0], "r²SCAN+rVV10": [0.03, 1.21, 0.5, 2.7, 4.3], "optB88-vdW": [-0.04, 1.13, 1.4, 3.5, 4.9], "RPBE": [-0.16, 1.08, 1.9, 3.9, 5.3], "bonds_at_the_saddle": "C–H 1.53 Å", "log10_prefactor": 13.4}, {"step": "C2* + CH* → CHCC*", "times": "4", "rev-vdW-DF2": [0.85, 1.33, -1.2, 1.3, 3.1], "r²SCAN+rVV10": [0.97, 1.46, -2.5, 0.2, 2.1], "optB88-vdW": [0.89, 1.36, -1.5, 1.0, 2.8], "RPBE": [0.89, 1.37, -1.6, 1.0, 2.8], "bonds_at_the_saddle": "C–C 1.95 Å", "log10_prefactor": 13.0}, {"step": "CHCC* + CHC* → CCHCHCC*", "times": "4", "rev-vdW-DF2": [0.28, 1.34, -1.6, 0.9, 2.7], "r²SCAN+rVV10": [0.41, 1.44, -2.6, 0.1, 2.0], "optB88-vdW": [0.2, 1.36, -1.7, 0.8, 2.6], "RPBE": [0.21, 1.38, -2.0, 0.6, 2.4], "bonds_at_the_saddle": "C–C 1.90 Å", "log10_prefactor": 12.8}]}]}, "competing_reactions": {"fastest_steps_of_each_reactant_and_ligand": {"MoH2Cp2*": [{"step": "MoH2Cp2* → MoHCp2* + H*, with no saddle by assumption", "values": "as above"}, {"step": "MoH2Cp2* → MoHCp2* + H*", "rev-vdW-DF2": [-0.2, 0.12, 12.1, 12.3, 12.5], "r²SCAN+rVV10": [-0.22, 0.15, 11.9, 12.1, 12.3], "optB88-vdW": [-0.19, 0.13, 12.0, 12.2, 12.4], "RPBE": [-0.21, 0.16, 11.8, 12.0, 12.2], "bonds_at_the_saddle": "Mo–H 2.42 Å", "log10_prefactor": 13.4}, {"step": "MoH2Cp2* → MoH2(Cp)* + (Cp)*", "rev-vdW-DF2": [-0.31, 0.31, 9.9, 10.6, 11.0], "r²SCAN+rVV10": [-0.38, 0.3, 10.0, 10.6, 11.0], "optB88-vdW": [-0.39, 0.27, 10.4, 10.9, 11.3], "RPBE": [-0.68, 0.18, 11.3, 11.7, 12.0], "bonds_at_the_saddle": "Mo–C 3.00 Å", "log10_prefactor": 13.3}, {"step": "MoH2Cp2* → MoH2Cp2(g)", "rev-vdW-DF2": [4.62, 4.62, -32.6, -23.8, -17.7], "r²SCAN+rVV10": [5.03, 5.03, -36.9, -27.4, -20.7], "optB88-vdW": [4.42, 4.42, -30.4, -22.0, -16.2], "RPBE": [2.34, 2.34, -8.3, -3.8, -0.7], "log10_prefactor": 16.8}], "CH3CH2OH*": [{"step": "CH3CH2OH* → CH3CH2O* + H*", "values": "as above"}, {"step": "CH3CH2OH* → CH3CH2OH(g)", "rev-vdW-DF2": [0.92, 0.92, 7.4, 9.0, 10.1], "r²SCAN+rVV10": [1.08, 1.08, 5.8, 7.7, 8.9], "optB88-vdW": [0.96, 0.96, 7.0, 8.7, 9.8], "RPBE": [0.14, 0.14, 13.0, 13.1, 13.1], "log10_prefactor": 17.1}, {"step": "CH3CH2OH* → CH3CHOH* + H*", "rev-vdW-DF2": [-0.47, 0.66, 7.1, 8.1, 8.8], "r²SCAN+rVV10": [-0.54, 0.69, 6.8, 7.8, 8.5], "optB88-vdW": [-0.39, 0.74, 6.3, 7.4, 8.2], "RPBE": [-0.23, 0.78, 5.8, 7.0, 7.8], "bonds_at_the_saddle": "C–H 1.49 Å", "log10_prefactor": 13.9}], "(Cp)*": [{"step": "(Cp)* → CHCHCHCHCH*", "values": "as above"}, {"step": "(Cp)* → cyclo[CCHCHCHCH]* + H*", "rev-vdW-DF2": [-0.31, 0.75, 6.2, 7.3, 8.2], "r²SCAN+rVV10": [-0.41, 0.75, 6.2, 7.4, 8.2], "optB88-vdW": [-0.29, 0.8, 5.7, 6.9, 7.8], "RPBE": [-0.27, 0.78, 5.9, 7.1, 8.0], "bonds_at_the_saddle": "C–H 1.51 Å", "log10_prefactor": 14.0}]}, "the_precursor_alone": {"about": "One dose and purge of the precursor on the clean face at 400 °C, in rev-vdW-DF2's simulation.", "gases_given_off_less_taken_up_per_nm2": {"H2(g)": 8.6, "MoH2Cp2(g)": -1.5, "C2H2(g)": 0.011, "CpH(g)": 0.0056}, "left_on_each_nm2": {"C2*": 6.4, "C*": 0.84, "CCHCHCC*": 0.23}, "one_of_its_routes": "MoH2Cp2(g) → Mo(s) + 6 H2(g) + 5 C2*", "steps": [{"step": "MoH2Cp2(g) → MoH2Cp2*", "values": "as above"}, {"step": "MoH2Cp2* → MoHCp2* + H*, with no saddle by assumption", "values": "as above"}, {"step": "MoHCp2* → MoCp2* + H*", "values": "as above"}, {"step": "MoCp2* → Mo(Cp)* + (Cp)*", "values": "as above"}, {"step": "Mo(Cp)* → Mo* + (Cp)*", "values": "as above"}, {"step": "(Cp)* → CHCHCHCHCH*", "times": "2", "values": "as above"}, {"step": "CHCHCHCHCH* → CHCHCCHCH* + H*", "times": "2", "values": "as above"}, {"step": "CHCHCCHCH* → CHCHCCH* + CH*", "times": "2", "values": "as above"}, {"step": "CHCHCCH* → C2H2* + CHC*", "times": "2", "values": "as above"}, {"step": "C2H2* → CHC* + H*", "times": "2", "rev-vdW-DF2": [-0.03, 1.07, 3.5, 5.3, 6.5], "r²SCAN+rVV10": [-0.08, 1.12, 3.0, 4.8, 6.1], "optB88-vdW": [-0.01, 1.1, 3.2, 5.0, 6.3], "RPBE": [0.01, 1.12, 3.0, 4.9, 6.2], "bonds_at_the_saddle": "C–H 1.69 Å", "log10_prefactor": 14.7}, {"step": "CHC* → C2* + H*", "times": "4", "values": "as above"}, {"step": "CH* → C* + H*", "times": "2", "rev-vdW-DF2": [-0.01, 1.11, 2.3, 4.2, 5.5], "r²SCAN+rVV10": [-0.03, 1.18, 1.5, 3.5, 4.9], "optB88-vdW": [0.04, 1.17, 1.6, 3.6, 5.0], "RPBE": [0.16, 1.24, 0.9, 3.0, 4.5], "bonds_at_the_saddle": "C–H 1.53 Å", "log10_prefactor": 13.9}, {"step": "2 C* → C2*", "rev-vdW-DF2": [-0.13, 1.65, -4.3, -1.3, 0.9], "r²SCAN+rVV10": [-0.1, 1.72, -5.0, -1.9, 0.4], "optB88-vdW": [-0.21, 1.57, -3.5, -0.6, 1.4], "RPBE": [-0.35, 1.39, -1.5, 1.1, 2.8], "bonds_at_the_saddle": "C–C 2.06 Å", "log10_prefactor": 13.2}, {"step": "2 H* → H2*, with no saddle by assumption", "times": "6", "note": "Many starts of H2* fell apart as they relaxed on the learned potential PET-MAD, so the simulation lets it split and rejoin with no saddle, beside any path that has one. DFT didn't test that.", "reaction_energy_eV": {"rev-vdW-DF2": 1.01, "r²SCAN+rVV10": 1.13, "optB88-vdW": 0.99, "RPBE": 0.95}}, {"step": "H2* → H2(g)", "times": "6", "rev-vdW-DF2": [0.4, 0.4, 10.5, 11.1, 11.6], "r²SCAN+rVV10": [0.49, 0.49, 9.5, 10.3, 10.9], "optB88-vdW": [0.35, 0.35, 11.0, 11.6, 11.9], "RPBE": [0.21, 0.21, 12.6, 12.8, 13.0], "log10_prefactor": 14.7}, {"step": "Mo* → Mo(s)", "values": "as above"}]}, "by_thermodynamics": {"about": "Each reactant's most favourable overall reaction by itself or with the film, whatever its rate, among the calculated solids and this network's gases, by rev-vdW-DF2's free energy at 300 °C.", "MoH2Cp2": {"reaction": "19 Mo(s) + MoH2Cp2(g) → 10 Mo2C(s) + 6 H2(g)", "electronic energy, and free energy at 200, 300 and 400 °C with each gas at 1 bar, in eV": {"rev-vdW-DF2": [-7.08, -11.15, -11.71, -12.3], "r²SCAN+rVV10": [-6.01, -10.07, -10.64, -11.23], "optB88-vdW": [-6.64, -10.7, -11.27, -11.86], "RPBE": [-4.25, -8.32, -8.88, -9.47]}, "agreement": "The functionals agree on the sign at 300 °C, where they differ by up to 2.83 eV, or 27% of its mean size."}, "CH3CH2OH": {"reaction": "9/2 Mo(s) + CH3CH2OH(g) → 2 Mo2C(s) + 1/2 MoO2(s) + 3 H2(g)", "electronic energy, and free energy at 200, 300 and 400 °C with each gas at 1 bar, in eV": {"rev-vdW-DF2": [-1.44, -2.97, -3.15, -3.34], "r²SCAN+rVV10": [-1.17, -2.7, -2.88, -3.07], "optB88-vdW": [-1.52, -3.05, -3.23, -3.42], "RPBE": [-0.39, -1.92, -2.1, -2.29]}, "agreement": "The functionals agree on the sign at 300 °C, where they differ by up to 1.13 eV, or 40% of its mean size."}}, "decomposition_in_the_gas": {"method": "Single points in Gaussian bases in our DFT code, on PBE0-D3(BJ) structures, for the single steps that a search with the learned potential OrbMol-v2 found likeliest. Saddles have transition-state theory's rates, and bonds that break without one a ceiling, from rejoining at every collision. The rates are for 10 Pa of the vapour in 100 Pa of N2, and are forward ones alone, so less is lost where the products rejoin. Surfaces, chains and routes of several steps aren't counted, and can be far faster. Against 5 measured rates of silanes' and aluminium alkyls' eliminations at high pressure, the rates were off by a mean factor of 18.1 in ωB97M-V, 19.8 in PBE0-D3(BJ) and 86.0 in r²SCAN-D4. As free-energy barriers, in ωB97M-V, 8 differences between them of over 0.2 eV (0.68 on average) were 29% off, and 100% had the right sign. So ωB97M-V missed our pass mark (tenfold, with differences under 50% off and 85% right in sign). No transition metal's rate was checked, nor the slowing at low pressure. These rates aren't in the simulation.", "MoH2Cp2": {"fastest_at_400_°C": "MoH2Cp2 → MoCp2 + H2", "doubts": ["Some of these results are doubtful; see the notes after them."], "log10 of a ceiling on the calculated channels' forward rate per second at 200, 300 and 400 °C": {"ωB97M-V": [-1.3, 1.6, 3.7], "PBE0-D3(BJ)": [-1.9, 1.2, 3.3], "r²SCAN-D4": [-2.4, 0.8, 3.0], "ωB97M(2)": [-4.0, -0.6, 1.8]}, "notes_on_the_results": {"doubts": ["The fastest channel, MoH2Cp2 → MoCp2 + H2, needs a change of spin, so its real rate may be lower by many powers of ten.", "CCSD(T)'s barrier of MoH2Cp2 → MoCp2 + H2 isn't given, as its restricted orbitals can't hold opposed spins."]}}, "CH3CH2OH": {"fastest_at_400_°C": "CH3CH2OH → C2H4 + H2O", "log10 of the calculated channels' forward rate per second at 200, 300 and 400 °C": {"ωB97M-V": [-16.4, -11.2, -7.5], "PBE0-D3(BJ)": [-16.1, -10.9, -7.2], "r²SCAN-D4": [-14.7, -9.7, -6.2], "ωB97M(2)": [-16.9, -11.6, -7.8], "CCSD(T)": [-17.1, -11.8, -7.9]}}}}, "simulated_growth": {"about": "Simulated every 25 °C. Growth is the metal's atoms a nm² in the last cycle, and counts from 0.15. It's unlimited, as in chemical vapour deposition, if it's over 30 or if a dose of the precursor by itself still deposits over a quarter as much after 200 to 1,900 s of it, on the shared steps, which lack any traps or routes that this cycle's add. That deposit may then still be changing, by tenfold or more. What one reactant deposits otherwise is named at about that share, and etching is a net loss of the metal. Such rates assume an endless supply of gas. Self-limited growth needn't be saturated, since the cycle may clear the residues that stop a reactant by itself. A window is where growth is self-limited, the metal's share of the deposit is within 9 at.% of the film's, the precursor doesn't go on depositing with its residues, and no foreign solid is named. One is named only if it's favoured at the end of every dose (in unlimited growth, of the precursor's), among the elements and the incomplete set of compounds, nearly all binary, that were calculated. The face also has to hold over one atom a nm² of each of its foreign elements, even if only in whole ligands, so a solid may be favoured within a window too. Of several, the one that gains most for each of its atoms is named, though another may be more stable. All four functionals put every checked deposition from a halide, a carbonyl or RuO4 too far uphill, by about half of its enthalpy's mean size, so a lack of growth, or etching, may be false even where they agree.", "doubt": "As the precursor lands, a ligand already lets go of much of its hold on the metal, so its binding includes that, and its first barriers aren't those of the whole molecule. Whether a search finds such a form is partly chance, and can make similar precursors' binding differ by over 2 eV. The precursor's carbon has no sink in the model's main runs, so any that stays shuts the face, and limits the growth by assumption. A lack of deposition by the precursor alone, or a window's upper end, is therefore no sign that it's stable. In the other limit, if its carbon can also become graphite with no barrier, which may be too easy, the precursor alone first goes on depositing at 75 °C in rev-vdW-DF2. Only bare C atoms and chains become graphite, so any other fragments can jam the face, and delay that by over 100 K.", "rev-vdW-DF2": {"outcomes": {"50 to 650 °C": "no growth of Mo, with solid C favoured"}, "°C": [100, 150, 200, 250, 300, 350, 400], "Mo in a cycle": [0, 0, 0, 0, 0, 0, 0], "Mo from the precursor alone, with no sink for its carbon": [0, 0, 0, 0, 0, 0, 0], "Mo from the precursor alone, if its residues can form solids, and its carbon graphite, with no barrier": [0.98, 12, 17, 18, 100, 930, 130000], "C left in broken ligands by its first dose": [17, 16, 16, 16, 15, 15, 15], "at_400_°C_where_the_cycles_give_no_growth": {"left_on_each_nm2": {"C2*": 6.4, "C*": 1.0, "CCHCHCC*": 0.18}}}, "r²SCAN+rVV10": {"outcomes": {"50 to 650 °C": "no growth of Mo, with solid C favoured"}, "°C": [100, 150, 200, 250, 300, 350, 400], "Mo in a cycle": [0, 0, 0, 0, 0, 0, 0], "Mo from the precursor alone, with no sink for its carbon": [0, 0, 0, 0, 0, 0, 0], "Mo from the precursor alone, if its residues can form solids, and its carbon graphite, with no barrier": [0.37, 4.4, 26, 17, 61, 510, 130000], "C left in broken ligands by its first dose": [17, 17, 16, 16, 16, 15, 15], "at_400_°C_where_the_cycles_give_no_growth": {"left_on_each_nm2": {"C2*": 6.5, "C*": 0.46, "CCHCHCC*": 0.26}}}, "optB88-vdW": {"outcomes": {"50 to 650 °C": "no growth of Mo, with solid C favoured"}, "°C": [100, 150, 200, 250, 300, 350, 400], "Mo in a cycle": [0, 0, 0, 0, 0, 0, 0], "Mo from the precursor alone, with no sink for its carbon": [0, 0, 0, 0, 0, 0, 0], "Mo from the precursor alone, if its residues can form solids, and its carbon graphite, with no barrier": [0.056, 0, 16, 14, 26, 180, 1400], "C left in broken ligands by its first dose": [17, 16, 16, 16, 16, 15, 15], "at_400_°C_where_the_cycles_give_no_growth": {"left_on_each_nm2": {"C2*": 6.2, "C*": 1.3, "CCHCHCC*": 0.22}}}, "RPBE": {"outcomes": {"50 to 650 °C": "no growth of Mo, with solid C favoured"}, "°C": [100, 150, 200, 250, 300, 350, 400], "Mo in a cycle": [0, 0, 0, 0, 0, 0, 0], "Mo from the precursor alone, with no sink for its carbon": [0, 0, 0, 0, 0, 0, 0], "Mo from the precursor alone, if its residues can form solids, and its carbon graphite, with no barrier": [0.16, 6.5, 11, 120, 1600, 17000, 130000], "C left in broken ligands by its first dose": [14, 14, 13, 13, 13, 12, 12], "at_400_°C_where_the_cycles_give_no_growth": {"left_on_each_nm2": {"C2*": 6.0, "C*": 0.93, "O*": 0.092}, "most_limiting_step": "The face is still slowly filling with C, of which the doses remove less than they bring."}}, "rev-vdW-DF2, if every adsorbate crowds every other": {"50 to 650 °C": "no growth of Mo, with solid C favoured"}}, "one_simulated_cycle": {"about": "Cycle 100 of rev-vdW-DF2's simulation at 400 °C, on each nm². Only the largest amounts are given.", "doses": [{"dose": "MoH2Cp2", "gases_given_off_less_taken_up": {}, "left_after_its_purge": {"C2*": 6.4, "C*": 1.0, "CCHCHCC*": 0.18}}, {"dose": "CH3CH2OH", "gases_given_off_less_taken_up": {}, "left_after_its_purge": {"C2*": 6.4, "C*": 1.0, "CCHCHCC*": 0.18}}]}, "simulated_window_up_to_400_°C": {"rev-vdW-DF2": "none", "r²SCAN+rVV10": "none", "optB88-vdW": "none", "RPBE": "none", "agreement": "No functional has one.", "rev-vdW-DF2, if every adsorbate crowds every other": "none"}}